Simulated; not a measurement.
{"formula": "Ti3Pt5", "space_group": "Ibam", "property": "surface energy and work function", "of": {"face": "(0 1 1)", "termination": "half a plane of Pt, with half a plane of Pt at 0.09 Å and Pt at 0.72 Å beneath it as cut"}, "method": {"name": "r²SCAN on a slab", "program": "our DFT code", "known_error": "In our r²SCAN tests, work functions were 0.2 eV too low on average and up to 0.7 (37 faces of 16 crystals), and five elements' mean surface energies within 21% of measurement; compounds' are untested."}, "notes": ["The surface stress is rough: in our test on one face of a metal, it went from 0.8 to 1.9 N/m with the mesh and the thickness.", "The cut isn't flat, but goes round some atoms.", "The cut breaks 29.4 Ti–Pt (2.61 to 2.84 Å), 18.7 Pt–Pt (2.81 to 3.09 Å) and 5.4 Ti–Ti (3.05 Å) bonds per nm², for the two new faces together.", "The slab is bare and stoichiometric. A learned potential (PET-OMat) chose its cut and starting positions, from which r²SCAN relaxed it. A reconstruction may have been missed, and no other thickness was tried.", "The values leave out spin–orbit coupling."], "structure": {"cell": {"a": 5.449, "b": 10.984, "c": 8.221}, "sites": [["Ti", "4a", 0, 0, 0.25], ["Ti", "8j", 0.208, 0.3544, 0], ["Pt", "4b", 0.5, 0, 0.25], ["Pt", "8g", 0, 0.243, 0.25], ["Pt", "8j", 0.2112, 0.103, 0]], "relaxed_in": "r²SCAN", "starting_structure": "a calculated one from the Materials Project", "slab": {"atoms": 64, "thickness_A": 13.2, "surface_cell": {"a": 5.45, "b": 13.72, "gamma": 90.0}}}, "values": {"surface_energy_J_per_m2": 2.17, "work_function_eV": 4.83, "tensile_surface_stress_averaged_over_directions_N_per_m": 2.8, "outer_atoms_move_out_from_slab_middle_A": {"Pt": -0.25}}, "ground_state": {"method": "r²SCAN", "program": "our DFT code", "energy_above_hull_meV_per_atom": 0, "magnetic_order": "none"}, "notes_on_the_results": {"notes": ["The remaining notes are on the crystal's structure and ground state.", "An estimate puts this formula's other structure higher. It rests on a stored DFT result in VASP's r²SCAN+rVV10, shifted by a fit to the scale of our DFT code's r²SCAN. Only the shift depends on a structure that a learned potential relaxed."]}, "run_times": {"this_property": ["The learned potential PET-OMat, first guess at the structure, which DFT may not use (16 atoms): 7 s on 4 vCPUs (AMD EPYC).", "The learned potential PET-OMat, screening and relaxations of candidate slabs, 4 runs (at most 112 atoms): from 56 s (1 face) to 2.9 min (14 faces) on 16 vCPUs, summing to 6.7 min.", "Our DFT code, r²SCAN relaxation in a fixed cell, 3 runs (cell with vacuum, 6 steps): from 45 s (32 atoms, 35 k-points) to 1.9 min (64 atoms, 21 k-points) on 16 vCPUs (AMD EPYC), summing to 4.0 min.", "Our DFT code, r²SCAN single point, 6 runs: from 33 s (16 atoms, 960 k-points) to 1.7 min (64 atoms, 40 k-points, cell with vacuum) on 16 vCPUs (AMD EPYC), summing to 6.6 min.", "Together these used 4.6 vCPU-hours.", "These runs were for 3 cuts of its faces together."]}}